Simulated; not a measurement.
{"formula": "C14H18Cl4", "space_group": "P2_1/c", "property": "effective masses", "method": {"name": "r²SCAN+rVV10 without spin–orbit coupling or phonons, as the bare bands' conductivity masses, averaged over each edge's carriers at 300 K", "program": "The DFT code and BoltzTraP2 26.3.1"}, "notes": ["A carrier's mass is the harmonic mean over directions.", "The distance to the next band is the least at one k-point, among the states within 0.1 eV of the edge.", "A density-of-states mass gives the effective density of states at 300 K, and can lie under the conductivity mass where a band isn't parabolic.", "Values are capped at 50 mₑ. A heavier mass is only rough, and the interpolation's noise can make it far too light.", "Coordinates of k are in the reciprocal axes of the conventional cell.", "The remaining notes are on the crystal's structure and ground state.", "In a crystal of molecules, the gap in r²SCAN+rVV10 was typically 35 to 45% narrower than by G₀W₀ in our tests."], "structure": {"cell": {"a": 6.398, "b": 14.456, "c": 8.145, "beta": 106.28}, "sites": [["C", "4e", 0.0241, 0.0146, 0.1723], ["C", "4e", 0.1669, 0.5409, 0.4484], ["C", "4e", 0.194, 0.5265, 0.6225], ["C", "4e", 0.2206, 0.6934, 0.852], ["C", "4e", 0.369, 0.1779, 0.5773], ["C", "4e", 0.4007, 0.555, 0.7524], ["C", "4e", 0.4124, 0.659, 0.7948], ["H", "4e", 0.0425, 0.0262, 0.3073], ["H", "4e", 0.067, 0.6803, 0.7556], ["H", "4e", 0.2334, 0.7332, 0.3828], ["H", "4e", 0.2375, 0.1485, 0.621], ["H", "4e", 0.2976, 0.573, 0.4076], ["H", "4e", 0.3605, 0.1509, 0.4505], ["H", "4e", 0.4057, 0.6973, 0.6773], ["H", "4e", 0.42, 0.5154, 0.87], ["H", "4e", 0.4597, 0.0386, 0.7949], ["Cl", "4e", 0.2027, 0.6351, 0.0448], ["Cl", "4e", 0.3104, 0.2, 0.0496]], "relaxed_in": "r²SCAN+rVV10", "starting_structure": "a measured one from the Crystallography Open Database"}, "values": {"electron_mass_mₑ": 3.6, "electron_masses_by_direction_mₑ": {"along a": 1.3, "along b": "over 50", "normal to the ab plane": "over 50"}, "electron_density_of_states_mass_mₑ": 8.5, "effective_density_of_conduction_states_at_300_K_per_cm3": 6.2e+20, "conduction_bottom_at": "zone-boundary point k = (0.5, 0, 0)", "distance_to_the_next_conduction_band_eV": 0.0, "hole_mass_mₑ": 17, "hole_masses_by_direction_mₑ": {"at 4° from a": 9.1, "along b": 21, "at 4° from the normal to the ab plane": "over 50"}, "hole_density_of_states_mass_mₑ": 8.8, "effective_density_of_valence_states_at_300_K_per_cm3": 6.5e+20, "valence_top_at": "Γ", "distance_to_the_next_valence_band_eV": 0.0}, "ground_state": {"method": "r²SCAN+rVV10", "program": "dft", "energy_above_hull_meV_per_atom": 92, "magnetic_order": "none"}, "notes_on_the_results": {"notes": ["Electrons, whose edge lies at the zone-boundary point k = (0.5, 0, 0): 1.26 mₑ along a, 53 along b and 140 normal to the ab plane, with a harmonic mean of 3.65. Their density-of-states mass, with all bands and valleys, is 8.46 mₑ. At the edge's own wavevector, the next band lies 0.02 eV higher. Among the states within 0.1 eV of the edge, that vertical distance falls to zero.", "Holes, whose edge lies at Γ: 9.13 mₑ at 4° from a, 20.8 along b and 54 at 4° from the normal to the ab plane, with a harmonic mean of 17.0. Their density-of-states mass, with all bands and valleys, is 8.75 mₑ. At the edge's own wavevector, the next band lies 0.06 eV lower. Among the states within 0.1 eV of the edge, that vertical distance falls to zero.", "The interpolation failed our checks on a uniform k-mesh of 90 points, so these masses are from one of 210, with any finer points near the band edges.", "The remaining notes are on the crystal's structure and ground state.", "Its volume ends 7% smaller than in the measured structure from which it began. The calculation leaves out thermal and zero-point expansion."], "on_the_method": {"known_error": "We have no test on crystals of molecules or on bands as narrow as its electrons' and holes', whose masses depend strongly on the functional, and whose real carriers often hop as small polarons."}}, "run_times": {"this_property": ["r²SCAN+rVV10 single point with band energies, 10 runs (72 atoms, 12 k-points): from 17 s (bands at 32 k-points) to 2.1 min (bands at 731 k-points) on 16 vCPUs (AMD EPYC), summing to 9.0 min.", "BoltzTraP2, band interpolation and Boltzmann transport, 2 runs (72 atoms, 8 bands): 3 s (205 irreducible k-points) and 9 s (1,207 irreducible k-points) on 4 vCPUs (Intel Xeon).", "Together these used 2.4 vCPU-hours."]}}